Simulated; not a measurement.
{"title": "an adsorbed RhF₂ taking F from the terrace, and leaving as RhF₃, on Rh(111) with 4 F on the cell's terrace", "sort": "a metal adatom's uptake of a ligand, and its desorption", "process": "chemical etching, by neutral molecules or atoms in a vacuum, with no ions, light or solvent", "equation": "*RhF₂ + *F → RhF₃(g)", "notation": "A star marks an atom or group that is bound to the metal, and (g) one molecule in the gas. The adatom is written with every ligand that touches it, whether or not that also touches the terrace.", "surface": "Rh(111), with one Rh adatom as *RhF₂, and 4 further F on the terrace in each cell (4.0 per nm²). A learned potential relaxed 240 arrangements, and DFT 3 of the lowest that have just those ligands on the adatom, a further F near it and a whole terrace. The lowest that kept those ligands and the terrace in DFT is used, and another form may be lower.", "series": [{"series": "A metal's adatom takes a ligand from the terrace and desorbs (the element that it takes: F; the atoms of that element that it already has: 2; its other ligands, which are O atoms: 0; the atoms of that element on the cell's terrace: 4)", "what_changes": "the metal and its face", "here": "Rh on Rh(111)"}, {"series": "A metal's adatom takes a ligand from the terrace and desorbs (the metal and its face: Rh on Rh(111); the atoms of that element that it already has: 2; its other ligands, which are O atoms: 0; the atoms of that element on the cell's terrace: 4)", "what_changes": "the element that it takes", "here": "F"}, {"series": "A metal's adatom takes a ligand from the terrace and desorbs (the metal and its face: Rh on Rh(111); the element that it takes: F; its other ligands, which are O atoms: 0; the atoms of that element on the cell's terrace: 4)", "what_changes": "the atoms of that element that it already has", "here": 2}, {"series": "A metal's adatom takes a ligand from the terrace and desorbs (the metal and its face: Rh on Rh(111); the element that it takes: F; the atoms of that element that it already has: 2; its other ligands, which are O atoms: 0)", "what_changes": "the atoms of that element on the cell's terrace", "here": 4}], "method": {"slab": "The slab was cut from the bulk crystal, with 4 atomic layers. The lowest 2 are held at the bulk's places. For this record DFT relaxed all but the 32 held atoms of the slab's 71 (Rh₆₅F₆), in a periodic cell of 10.71 by 10.71 Å at 120° (0.99 nm²) that is 22.5 Å high.", "dft": "Plane-wave PAW DFT, with a cutoff of 570 eV (around which the plane waves fade out), a 3×3 mesh of k-points centred on Γ, Gaussian smearing of 0.2 eV and a dipole correction. Each gas is one molecule in a box, at the same cutoff. Structures were converged on r²SCAN+rVV10's own forces, to 0.03 eV/Å unless a doubt says otherwise, by our optimiser, in which a learned potential only chooses the next point. Each energy is then a single point with a search for lower electronic states, magnetic ones included. That search keeps the metal's magnetic order.", "search": "Paths were searched with the potential PET-MAD (PET-MAD-S 1.6, learned from r²SCAN without spin), with D3(BJ) added. From 2 choices of reacting atoms it relaxed 380 poses with the bonds half made, tried to climb from 9 of them to saddles, and drove the bonds from 40 other starts, and found 41 paths, repeats included. The choices were of these sorts: with F pulled along the terrace; with F pulled off the terrace. 5 of the lowest paths were then tried in DFT. The record gives the lowest, preferring those without side reactions. Each saddle has a negative curvature in DFT, and was followed down on both sides. A lower path, or another reaction altogether, may exist. Beside those counts, a second search from 44 new starts, with another learned potential, offered DFT two further paths. The path that is given came from it. A further search with the first potential set a terrace's F down all around the group, and pulled it in from 6 places where it came to rest. That gave no path, or none that looked clearly better, for DFT to follow. Lastly, a learned potential tried 259 hops, turns and uptakes, in search of a lower route, with any minima that the terrace's symmetry or an exchange of like atoms relates taken as one. That gave none.", "zero_point_terms": "They are harmonic, from the vibrations of 9 atoms at and around the reacting bonds, with all the others held.", "warnings": "The optimiser's points go through the program's interface for dynamics, which can warn of a trajectory's energy whenever the search jumps to an unrelated structure. A real change of electronic state at a given structure shows against its single point, and is then listed as a doubt."}, "known_errors": ["This sort of step hasn't been checked against measurements. In a related check of 14 measured bonds of H, O, Cl and I atoms to metals, r²SCAN+rVV10 overbound by a mean 12% (28% in the four with a halogen), where RPBE erred by 5%.", "In 25 such steps whose site and path were searched again, from other seeds and harder, the barrier moved by a mean 0.09 eV (16%). It fell by 0.1 to 0.2 eV in four, and rose by 0.1 to 0.5 eV in six. ", "Energies are electronic ones, extrapolated to no smearing, with no zero-point, thermal or entropy terms and no spin–orbit coupling. They hold for this slab and coverage, and the slab's size wasn't varied for this case.", "The adatom stands for one that a step edge, an ion or earlier etching has supplied, and the cost of making it isn't included. Real metals often etch through a thicker reacted layer, or as dimers and trimers, which weren't calculated."], "doubts": ["The leaving molecule has an open shell, for which semilocal DFT without spin–orbit coupling is less sure. That bears only on the energies to the gas.", "Some of these results are doubtful; see the notes after them."], "reacting_bonds": {"mechanism_searched": "The adatom binds one more F, which may also stay bound to the terrace. The path ends at the adsorbed RhF₃, if that has a minimum, and the desorption is then given only as an energy.", "bonds_to_form": ["Rh65–F68"], "bonds_free_to_break_or_stay": ["Rh58–F68", "Rh62–F68"]}, "outcome": "Two saddles were found on the path. The step's largest rise is from the surface before the step to the products apart. At the path's end the new ligand is on 1 terrace atom.", "values": [{"quantity": "barrier", "definition": "The energy of saddle 2 less that of the surface before the step. It's the path's largest rise from a minimum to a later saddle.", "eV": {"r²SCAN+rVV10": 0.37, "rev-vdW-DF2": 0.4, "RPBE": 0.42}, "agreement": "The slab's 2 methods with dispersion span 0.03 eV, or 8% of r²SCAN+rVV10's value.", "zero_point_term_to_add_eV": {"r²SCAN+rVV10": -0.01}}, {"quantity": "reverse barrier", "definition": "The energy of saddle 2 less that of the path's end. It's the largest such rise on the way back from the path's end, from a minimum that has the new bond, and before any clearly lower one that lacks it.", "eV": {"r²SCAN+rVV10": 0.09, "rev-vdW-DF2": -0.01, "RPBE": 0.03}, "agreement": "The slab's 2 methods with dispersion lie on both sides of zero, and span 0.10 eV.", "zero_point_term_to_add_eV": {"r²SCAN+rVV10": -0.01}}, {"quantity": "largest rise", "definition": "Each method's own largest rise from one state to a later one, between the reactants and the products, among the states that it calculated. In r²SCAN+rVV10 it's from the surface before the step to the products apart.", "eV": {"r²SCAN+rVV10": 3.94, "rev-vdW-DF2": 3.6, "RPBE": 2.19}, "agreement": "The slab's 2 methods with dispersion span 0.34 eV, or 9% of r²SCAN+rVV10's value.", "zero_point_term_to_add_eV": {"r²SCAN+rVV10": -0.02}}, {"quantity": "reaction energy", "definition": "The energy of the products apart less that of the surface before the step. It's negative where the step releases energy. The surface after is the lowest of 3 relaxed forms.", "eV": {"r²SCAN+rVV10": 3.94, "rev-vdW-DF2": 3.6, "RPBE": 2.19}, "agreement": "The slab's 2 methods with dispersion agree on the sign, and span 0.34 eV, or 9% of r²SCAN+rVV10's value. RPBE, without dispersion, has the same sign as r²SCAN+rVV10.", "zero_point_term_to_add_eV": {"r²SCAN+rVV10": -0.02}}, {"quantity": "reaction energy before anything leaves", "definition": "The energy of the path's end less that of the surface before the step. The path's end may not be the adsorbed product's lowest form.", "eV": {"r²SCAN+rVV10": 0.27, "rev-vdW-DF2": 0.41, "RPBE": 0.39}, "zero_point_term_to_add_eV": {"r²SCAN+rVV10": 0.0}}, {"quantity": "desorption energy of what leaves", "definition": "The energy of the products apart less that of the path's end. It includes the surface's relaxation afterwards, and no barrier to it was searched for. The path's end may not be the adsorbed product's lowest form.", "eV": {"r²SCAN+rVV10": 3.67, "rev-vdW-DF2": 3.19, "RPBE": 1.8}, "agreement": "The slab's 2 methods with dispersion agree on the sign, and span 0.48 eV, or 13% of r²SCAN+rVV10's value. RPBE, without dispersion, has the same sign as r²SCAN+rVV10.", "zero_point_term_to_add_eV": {"r²SCAN+rVV10": -0.02}}, {"quantity": "reaction energy to the lowest adsorbed product found", "definition": "The energy of the lowest adsorbed product of a separate search, to which no path was calculated, less that of the surface before the step. In it the adatom is on 3 terrace atoms, and has F at 1.86 Å (clear of the terrace), F at 2.00 Å (on 1 terrace atom) and F at 2.01 Å (on 1 terrace atom).", "eV": {"r²SCAN+rVV10": 0.08, "rev-vdW-DF2": 0.02, "RPBE": -0.11}, "agreement": "The slab's 2 methods with dispersion agree on the sign, and span 0.06 eV. RPBE, without dispersion, has the opposite sign to r²SCAN+rVV10."}, {"quantity": "desorption energy from the lowest adsorbed product found", "definition": "The energy of the products apart less that of this adsorbed product. No barrier to it was searched for.", "eV": {"r²SCAN+rVV10": 3.87, "rev-vdW-DF2": 3.59, "RPBE": 2.29}, "agreement": "The slab's 2 methods with dispersion agree on the sign, and span 0.28 eV, or 7% of r²SCAN+rVV10's value. RPBE, without dispersion, has the same sign as r²SCAN+rVV10."}], "rate_constants": {"about": "log₁₀ of rates in s⁻¹ over one saddle at one site, by harmonic transition-state theory. Each takes its method's energies, and r²SCAN+rVV10's quantum vibrations of the atoms that the zero-point terms cover, with those under 50 cm⁻¹ raised to that. The spread is that of the methods with dispersion. It isn't the whole error, since tunnelling, other paths, anharmonic motion and the other atoms' entropy are left out. None is given where a barrier is too low for the theory, or from a molecule that the method binds by under 3kT. They haven't been checked against measurements, and aren't rates of growth or etching.", "tables": [{"of": "From the surface before the step over saddle 2. The products lie above this saddle, so the whole step can be far slower.", "rates": [{"celsius": 25, "log10_per_second": {"r²SCAN+rVV10": 6.9, "rev-vdW-DF2": 6.3, "RPBE": 6.0}, "spread_in_decades": 0.6}, {"celsius": 250, "log10_per_second": {"r²SCAN+rVV10": 9.5, "rev-vdW-DF2": 9.2, "RPBE": 9.0}, "spread_in_decades": 0.3}, {"celsius": 600, "log10_per_second": {"r²SCAN+rVV10": 10.9, "rev-vdW-DF2": 10.7, "RPBE": 10.6}, "spread_in_decades": 0.2}]}, {"of": "Backwards from the path's end over saddle 2.", "rates": [{"celsius": 25, "log10_per_second": {"r²SCAN+rVV10": 11.5, "rev-vdW-DF2": null, "RPBE": null}}, {"celsius": 250, "log10_per_second": {"r²SCAN+rVV10": 12.1, "rev-vdW-DF2": null, "RPBE": null}}]}]}, "notes": ["In the surface after the step the other adsorbed F atoms are in the lowest arrangement that was relaxed for this record, so the energies to the gas include their rearranging.", "In rev-vdW-DF2 the atoms' moments differ much from r²SCAN+rVV10's in the surface before the step, saddle 1, intermediate 1, saddle 2, the path's end and the surface after the step.", "In RPBE the atoms' moments differ much from r²SCAN+rVV10's in the surface before the step, saddle 1, intermediate 1, saddle 2, the path's end and the surface after the step."], "states": {"about": "All of these are r²SCAN+rVV10's, unless a key names another method. An atom's number is its place in the cell, and a bonded neighbour is any atom within about 1.3 times the sum of the covalent radii, which at a saddle can be a mere contact. Energies count from the surface before the step, with any arriving gas far away. An imaginary wavenumber is from DFT's curvature along a direction that the optimiser's model gave, so its size is a lower limit. Atoms' moments are Hirshfeld's. Where a molecule has no bound empty level, its LUMO is a state of its box. A d band's centre is taken from 10 eV below the Fermi level to 5 eV above. The dipole is the whole cell's, and is positive where its positive end is on top.", "in_order": [{"state": "the surface before the step", "is": "a minimum", "energy_eV": 0.0, "lengths_Å": {"Rh65–F68": 4.42, "Rh58–F68": 2.28, "Rh62–F68": 2.14}, "bonded_neighbours_Å": {"Rh58": "F68 2.28, 9 Rh at 2.60 to 2.75", "Rh62": "F68 2.14, 9 Rh at 2.62 to 2.71", "Rh65": "F67 1.99, F66 1.99, Rh52 2.46, Rh53 2.46, Rh56 3.10, Rh49 3.12", "F68": "Rh62 2.14, Rh57 2.25, Rh58 2.28"}, "bader_charges_e": {"Rh58": 0.2, "Rh62": 0.18, "Rh65": 0.65, "F68": -0.62}, "moments_muB": {"cell": 3.76, "Rh58": -0.37, "Rh62": -0.22, "Rh65": -0.23, "F68": -0.03}, "work_function_eV": 5.93, "d_band_centres_from_the_fermi_level_eV": {"Rh58": -2.07, "Rh62": -2.01, "Rh65": -1.35}, "cell's_moment_by_method_muB": {"r²SCAN+rVV10": 3.8, "rev-vdW-DF2": 0.0, "RPBE": 0.0}, "dipole_e_Å": -0.39}, {"state": "the path's start", "is": "a minimum", "energy_eV": 0.0, "lengths_Å": {"Rh65–F68": 4.43, "Rh58–F68": 2.26, "Rh62–F68": 2.14}}, {"state": "saddle 1", "is": "a saddle", "energy_eV": 0.24, "lengths_Å": {"Rh65–F68": 3.52, "Rh58–F68": 1.95, "Rh62–F68": 3.73}, "angles_deg": {"Rh58–F68–Rh65": 106, "Rh62–F68–Rh65": 116}, "imaginary_wavenumber_per_cm": 66, "bonded_neighbours_Å": {"Rh58": "F68 1.95, 9 Rh at 2.63 to 2.74", "Rh62": "9 Rh at 2.62 to 2.70", "Rh65": "F67 1.99, F66 1.99, Rh53 2.46, Rh52 2.47, Rh56 3.08, Rh49 3.13", "F68": "Rh58 1.95"}, "bader_charges_e": {"Rh58": 0.31, "Rh62": 0.01, "Rh65": 0.67, "F68": -0.6}, "moments_muB": {"cell": 3.5, "Rh58": -0.19, "Rh62": -0.4, "Rh65": -0.26, "F68": -0.01}, "work_function_eV": 6.02, "dipole_e_Å": -0.45, "other_bonds_since_the_reactants": "Rh57–F68 parted"}, {"state": "intermediate 1", "is": "a minimum", "energy_eV": 0.08, "lengths_Å": {"Rh65–F68": 3.38, "Rh58–F68": 2.16, "Rh62–F68": 4.38}, "bonded_neighbours_Å": {"Rh58": "F68 2.16, 9 Rh at 2.63 to 2.72", "Rh62": "9 Rh at 2.61 to 2.70", "Rh65": "F67 1.99, F66 1.99, Rh52 2.47, Rh53 2.47, Rh56 3.08, Rh49 3.14", "F68": "Rh54 2.10, Rh58 2.16"}, "bader_charges_e": {"Rh58": 0.21, "Rh62": 0.0, "Rh65": 0.67, "F68": -0.62}, "moments_muB": {"cell": 3.94, "Rh58": -0.23, "Rh62": -0.4, "Rh65": -0.24, "F68": -0.01}, "work_function_eV": 5.91, "dipole_e_Å": -0.39, "other_bonds_since_the_reactants": "Rh54–F68 formed, and Rh57–F68 parted"}, {"state": "saddle 2", "is": "a saddle", "energy_eV": 0.37, "lengths_Å": {"Rh65–F68": 2.42, "Rh58–F68": 2.6, "Rh62–F68": 4.47}, "angles_deg": {"Rh58–F68–Rh65": 136, "Rh62–F68–Rh65": 131}, "imaginary_wavenumber_per_cm": 181, "bonded_neighbours_Å": {"Rh58": "F70 2.31, 9 Rh at 2.60 to 2.72", "Rh62": "9 Rh at 2.64 to 2.69", "Rh65": "F67 2.00, F66 2.00, Rh52 2.42, Rh53 2.54, Rh56 3.12, Rh49 3.14", "F68": "Rh53 2.06"}, "bader_charges_e": {"Rh58": 0.21, "Rh62": 0.0, "Rh65": 0.79, "F68": -0.63}, "moments_muB": {"cell": 2.85, "Rh58": -0.29, "Rh62": -0.44, "Rh65": -0.65, "F68": -0.06}, "work_function_eV": 5.86, "dipole_e_Å": -0.36, "other_bonds_since_the_reactants": "Rh53–F68 and Rh57–F71 formed, and Rh57–F68 parted"}, {"state": "the path's end", "is": "a minimum", "energy_eV": 0.27, "lengths_Å": {"Rh65–F68": 2.12, "Rh58–F68": 2.99, "Rh62–F68": 4.67}, "bonded_neighbours_Å": {"Rh58": "F70 2.23, 9 Rh at 2.59 to 2.70", "Rh62": "9 Rh at 2.65 to 2.68", "Rh65": "F67 2.01, F66 2.02, F68 2.12, Rh52 2.44, Rh53 2.64", "F68": "Rh53 2.10, Rh65 2.12"}, "bader_charges_e": {"Rh58": 0.18, "Rh62": 0.0, "Rh65": 0.89, "F68": -0.62}, "moments_muB": {"cell": 2.17, "Rh58": -0.25, "Rh62": -0.43, "Rh65": -1.1, "F68": -0.12}, "work_function_eV": 5.9, "dipole_e_Å": -0.38, "other_bonds_since_the_reactants": "Rh53–F68 formed, and Rh57–F68 parted"}, {"state": "the surface after the step", "is": "a minimum", "bonded_neighbours_Å": {"Rh58": "9 Rh at 2.63 to 2.67", "Rh62": "9 Rh at 2.63 to 2.70"}, "bader_charges_e": {"Rh58": -0.03, "Rh62": -0.02}, "moments_muB": {"cell": 2.82, "Rh58": -0.4, "Rh62": -0.42}, "work_function_eV": 5.73, "cell's_moment_by_method_muB": {"r²SCAN+rVV10": 2.8, "rev-vdW-DF2": 0.0, "RPBE": 0.0}, "dipole_e_Å": -0.28}, {"state": "the leaving gas", "is": "a molecule of RhF₃", "lengths_Å": {"Rh65–F68": 1.85}, "bonded_neighbours_Å": {"Rh65": "F67 1.82, F66 1.82, F68 1.85", "F68": "Rh65 1.85"}, "bader_charges_e": {"Rh65": 1.53, "F68": -0.49}, "moments_muB": {"molecule": 2.0, "Rh65": 1.43, "F66": 0.23, "F67": 0.23, "F68": 0.12}, "homo_lumo_gap_eV": {"r²SCAN+rVV10": 1.37}}]}, "structures": {"about": "Positions in Å of the reacting groups and the atoms that hold them, with the vacuum along +z. The minima and saddles are r²SCAN+rVV10's. The slab is periodic in its plane, so two bonded atoms may be printed a cell apart.", "the path's start": "Rh49 -0.02 6.21 12.55; Rh52 1.32 3.86 12.53; Rh53 2.66 6.19 12.51; Rh56 4.03 3.86 12.52; Rh57 5.33 6.18 12.47; Rh58 3.98 8.49 12.48; Rh62 6.69 8.51 12.50; Rh65 2.02 5.02 14.58; F66 3.75 4.01 14.59; F67 0.30 6.01 14.62; F68 5.43 7.80 14.07", "saddle 1": "Rh49 -0.03 6.21 12.54; Rh52 1.32 3.86 12.52; Rh53 2.67 6.18 12.50; Rh56 4.02 3.85 12.52; Rh57 5.35 6.19 12.49; Rh58 4.00 8.47 12.51; Rh62 6.68 8.51 12.48; Rh65 2.05 5.03 14.57; F66 3.77 4.02 14.58; F67 0.33 6.03 14.61; F68 3.49 8.23 14.38", "saddle 2": "Rh49 -0.04 6.19 12.55; Rh52 1.31 3.83 12.53; Rh53 2.69 6.21 12.55; Rh56 4.03 3.86 12.52; Rh57 5.37 6.20 12.49; Rh58 4.04 8.50 12.49; Rh62 6.70 8.51 12.47; Rh65 1.96 4.91 14.60; F66 3.73 3.97 14.59; F67 0.23 5.92 14.61; F68 2.90 7.13 14.38", "the path's end": "Rh49 -0.03 6.19 12.56; Rh52 1.31 3.84 12.51; Rh53 2.70 6.23 12.55; Rh56 4.02 3.86 12.53; Rh57 5.36 6.21 12.49; Rh58 4.03 8.51 12.49; Rh62 6.70 8.51 12.47; Rh65 1.91 4.84 14.65; F66 3.68 3.88 14.59; F67 0.18 5.87 14.62; F68 2.97 6.67 14.59"}, "notes_on_the_results": {"doubts": ["In r²SCAN+rVV10 this slab is slightly lower with weak magnetic moments, which are probably an artefact of the functional.", "The program warned of the electronic state or energy of the surface before the step (unconfirmed state).", "The program warned of the electronic state or energy of the path's start (unconfirmed state).", "The program warned of the electronic state or energy of saddle 1 (unconfirmed state).", "The program warned of the electronic state or energy of intermediate 1 (unconfirmed state)."]}, "run_times": ["search for an adatom's site with the learned potential PET-MAD and D3(BJ), 2 runs (71 atoms): 537 to 596 s each on 16 vCPUs (AMD EPYC).", "r²SCAN+rVV10 relaxation, with the learned potential PET-MAD choosing the steps, 13 runs (67 to 71 atoms): 181 to 1,708 s each on 16 vCPUs (AMD EPYC, Intel Xeon).", "r²SCAN+rVV10 single point, with a search for lower electronic states, 18 runs (67 to 71 atoms): 513 to 4,559 s each on 16 vCPUs (AMD EPYC, Intel Xeon, Intel Xeon 6975P-C).", "r²SCAN+rVV10 relaxations of a molecule in the DFT code, from several shapes and spins (4 atoms): 2,232 s on 8 vCPUs (Intel Xeon).", "starts for a second search with the learned potential PET-MAD and D3(BJ), 2 runs (71 atoms): 300 to 328 s each on 8 vCPUs (AMD EPYC).", "searches for saddles and their ends with a learned potential, and not DFT, 7 runs (71 atoms): 47 to 122 s each on one shared H100.", "single points on a second search's paths with the learned potential PET-MAD and D3(BJ), 2 runs (71 atoms): 66 to 74 s each on 4 vCPUs (Intel Xeon).", "search for the step's paths with the learned potential PET-MAD and D3(BJ), 2 runs (71 atoms): 1,921 to 4,573 s each on 16 vCPUs (AMD EPYC).", "r²SCAN+rVV10 search for saddles and their ends in the DFT code, with the learned potential PET-MAD choosing the steps (71 atoms): 21,182 s on 16 vCPUs (AMD EPYC).", "relaxations with the learned potential PET-MAD and D3(BJ) (67 atoms): 168 s on 8 vCPUs (Intel Xeon).", "r²SCAN+rVV10 relaxation of a molecule in the DFT code, with the learned potential PET-MAD choosing the steps, 4 runs (4 atoms): 214 to 971 s each on 8 vCPUs (Intel Xeon).", "r²SCAN+rVV10 single point of a molecule in the DFT code, with a search for lower electronic states, 2 runs (4 atoms): 112 to 122 s each on 8 vCPUs (Intel Xeon).", "rev-vdW-DF2 single point of a molecule in the DFT code, with a search for lower electronic states (4 atoms): 68 s on 8 vCPUs (Intel Xeon).", "RPBE single point of a molecule in the DFT code, with a search for lower electronic states (4 atoms): 37 s on 8 vCPUs (Intel Xeon).", "rev-vdW-DF2 single point, with a search for lower electronic states, 3 runs (71 atoms): 263 to 869 s each on 16 vCPUs (Intel Xeon).", "RPBE single point, with a search for lower electronic states, 3 runs (71 atoms): 218 to 1,320 s each on 16 vCPUs (AMD EPYC, AMD EPYC 9R45, Intel Xeon).", "rev-vdW-DF2 single points on 4 structures in the DFT code, with a search for lower electronic states (71 atoms): 1,104 s on 16 vCPUs (Intel Xeon).", "RPBE single points on 4 structures in the DFT code, with a search for lower electronic states (71 atoms): 1,573 s on 16 vCPUs (AMD EPYC).", "r²SCAN+rVV10 force constants by finite differences in the DFT code, 6 runs (67 to 71 atoms): 2,261 to 6,908 s each on 16 vCPUs (AMD EPYC, AMD EPYC 9R45, Intel Xeon).", "r²SCAN+rVV10 force constants by finite differences in the DFT code (4 atoms): 187 s on 8 vCPUs (AMD EPYC).", "search for paths from an adatom's other sides with the learned potential PET-MAD and D3(BJ) (71 atoms): 2,168 s on 16 vCPUs (AMD EPYC).", "relaxations with a learned potential, and not DFT (71 atoms): 1 s on one shared H100."]}